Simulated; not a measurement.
{"formula": "MgCo2SbO6", "space_group": "R3", "property": "Mössbauer parameters", "of": {"nucleus": "121Sb"}, "method": {"name": "r²SCAN", "program": "dft", "known_error": "In our tests its isomer shifts missed 16 measured ones by 0.5 mm/s on average, and its quadrupole couplings missed 83 measured ones of various elements, three of them Sb's, by 10% in the median."}, "notes": ["The parameters are for atoms at rest. Velocities are for the γ ray of 37.13 keV. They are calculated without the U, on the structure and in the magnetic order that r²SCAN+U gave. The coupling is eQVzz, for the ground level's tabulated quadrupole moment Q of −543 mb (Stone, IAEA, INDC(NDS)-0833, 2021).", "The hyperfine field rests on the calculated magnetic order, leaves out its orbital and dipolar parts, and isn't given as a value. At Sb in Pd₂MnSb it was 15% too large (Phys. Rev. C 13, OSTI 7362589).", "The isomer shift is against InSb, from the density at the nucleus by a straight line that is fitted to the measured shifts of 16 sites. In our tests that line put InSb itself at +0.47 mm/s, and not at zero. How well it ranks similar crystals hasn't been tested.", "Spin–orbit coupling is left out, which can move the gradients at and beside Sb. In our tests it moved some heavy elements' by next to nothing, and Bi's in Bi₂Se₃ by over half.", "The gradients are those of the magnetic state, whose order, uneven filling of the orbitals or slight distortion can give a site a gradient or an asymmetry that the structure's symmetry forbids.", "The remaining notes are on the crystal's structure and ground state.", "In our tests on oxides, the gap in r²SCAN with a U missed measured ones by 0.5 eV on average, and was about as often too wide as too narrow.", "r²SCAN+U can choose the wrong magnetic order, or give one to a crystal that really has none."], "caution": "The crystal's structure or ground state is in some doubt; see the notes after the results.", "values": {"sites": {"Sb": {"isomer_shift_mm_per_s": 7.22, "quadrupole_coupling_mm_per_s": -1.25, "Vzz_1e21_V_per_m2": 2.85, "asymmetry": 0, "Vzz_axis": "along c", "contact_hyperfine_field_T": null}}}, "structure": {"cell": {"a": 5.066, "c": 13.924}, "sites": [["Mg", "3a", 0, 0, 0], ["Co", "3a", 0, 0, 0.2], ["Co", "3a", 0, 0, 0.7202], ["Sb", "3a", 0, 0, 0.5146], ["O", "9b", 0.0148, 0.305, 0.1126], ["O", "9b", 0.0342, 0.6883, 0.2702]], "relaxed_in": "r²SCAN+U (U = 2.3 eV on Co)", "starting_structure": "a calculated one from the Alexandria database"}, "ground_state": {"method": "r²SCAN+U", "program": "dft", "energy_above_hull_meV_per_atom": 33, "magnetic_order": "ferromagnetic"}, "notes_on_the_results": {"notes": ["At Sb the calculation gives a contact hyperfine field of +2.9 T, counted as positive along the crystal's net spin moment.", "By Löwdin's projections, Sb's valence shell holds 1.03 s and 1.79 p electrons, of which the p orbital along the axis of Vzz holds 0.60 electrons, and the two across it 0.60 each on average. These counts move charge from anions to cations, so they compare only between sites with like neighbours, and to about 0.03 electron. In our tests an imbalance of under 0.2 electron followed the gradient poorly. In a few test crystals an s electron was worth about −19 mm/s of shift, and a p electron +1.", "The remaining notes are on the crystal's structure and ground state.", "The electrons with a U may settle in several states, and this is the lowest that a search found in this cell."]}, "run_times": {"this_property": ["r²SCAN single point (10 atoms, 98 k-points, spin-polarised): 33 s on 4 vCPUs (AMD EPYC).", "r²SCAN single point, 2 runs (10 atoms, 432 k-points, spin-polarised): 23 to 27 s each on 16 vCPUs (AMD EPYC).", "r²SCAN single point with electric field gradients (10 atoms, 432 k-points, spin-polarised): 26 s on 16 vCPUs (AMD EPYC).", "Together these used 22 vCPU-minutes."]}}